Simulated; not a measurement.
{"formula": "Na2Te2O5", "space_group": "C2/c", "property": "spin–orbit splittings at the band edges", "method": {"name": "r²SCAN with spin–orbit coupling", "program": "dft", "known_error": "In our tests on 11 semiconductors with no atom heavier than tellurium, r²SCAN's split-off energies were typically 5% under the measured ones (in Carrier and Wei, arXiv:cond-mat/0403409), while its gaps are usually too narrow, and its spin splittings have had only one test against measurement (Sakano et al., arXiv:1205.3005)."}, "notes": ["The bands, and so the gap, were made self-consistent with spin–orbit coupling, with no atom moved.", "The crystal has an inversion, which with time reversal keeps every level twofold, so no band's spins are split.", "Coordinates of k are in the reciprocal axes of the conventional cell.", "The remaining notes are on the crystal's structure and ground state.", "The gap in r²SCAN is typically 20 to 30% too narrow, by our tests."], "values": {"r²SCAN_gap_without_the_coupling_eV": 3.37, "r²SCAN_gap_with_the_coupling_eV": 3.33, "valence_top_at": "zone-boundary point k = (0.5, 0.5, 0)", "conduction_bottom_at": "near k = (1, 0.42, 0)", "valence_spin_splitting_meV": 0, "valence_spin_splitting_coefficient_α_eV_Å": 0, "conduction_spin_splitting_meV": 0, "conduction_spin_splitting_coefficient_α_eV_Å": 0}, "structure": {"cell": {"a": 23.513, "b": 4.894, "c": 9.741, "beta": 102.63}, "sites": [["Na", "8f", 0.0511, 0.0174, 0.4111], ["Na", "8f", 0.1709, 0.0068, 0.706], ["Te", "8f", 0.06, 0.4954, 0.1779], ["Te", "8f", 0.1896, 0.4114, 0.4537], ["O", "8f", 0.046, 0.47, 0.861], ["O", "8f", 0.0523, 0.1194, 0.1549], ["O", "8f", 0.1459, 0.4958, 0.248], ["O", "8f", 0.1475, 0.0989, 0.4621], ["O", "8f", 0.2469, 0.252, 0.3654]], "relaxed_in": "r²SCAN", "starting_structure": "a measured one from the Crystallography Open Database"}, "ground_state": {"method": "r²SCAN", "program": "dft", "energy_above_hull_meV_per_atom": 0, "magnetic_order": "none"}, "notes_on_the_results": {"notes": ["Without the coupling, neither edge is a threefold level that lies clear of the other bands, so no split-off energy is given."]}, "run_times": {"this_property": ["r²SCAN+SOC single point with band energies (36 atoms, 25 k-points, with a search for the band edges over many further k-points): 39 s on 16 vCPUs (AMD EPYC)."]}}